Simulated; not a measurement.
{"material": "amorphous Si₀.₆La₀.₄O₁.₈ on InGaAs₂", "family": "amorphous insulators on silicon, germanium and other cubic channels", "design": {"channel": "InGaAs2", "host": "Si", "guest": "La", "share": 0.4, "nitrogen": 0}, "what": "one cell of amorphous Si₀.₆La₀.₄O₁.₈", "formula": "La16O72Si24", "method": "Quenched from the melt with the learned potential PET-MAD, which also gave the vibrations, and relaxed with its cell in r²SCAN (our DFT code). The gap with vibrations is from one snapshot, so its difference from the gap at rest is noisy. A gap is at Γ. It passes over one filled level for every 20 anions, and up to as many empty ones that are spread over fewer than ten atoms. The optical permittivity is from r²SCAN in VASP.", "check_against_measurements": {"summary": "This method failed its check, against internal photoemission from one group on 12 channels and photoemission from seven groups on silicon. Between channels, a change in the insulator's conduction edge over the channel's valence edge was 0.68 eV off (root mean square), where 0.5 was allowed and predicting no change gives 0.70. A change of insulator was 0.69 eV off for electrons, against 0.64, and 0.87 for holes, against 0.92. Without silica, both were about twice as far off as predicting no change. Against internal photoemission, the conduction edges of insulators other than silica lay 0.5 eV too low on silicon, on average, and 0.5 eV too high on germanium. Barriers for holes were 0.7 eV too high on average, and Al₂O₃'s and HfO₂'s on silicon 0.9 to 2.3 eV too high. Nine of the alloy channels weren't compared, SiGe among them. The channel's gap, which the barrier for electrons subtracts, is unchecked, as are the density, the permittivity and the bonds.", "properties": {}}, "caveats": ["By our own rule, a cell is partly crystallised if its cations' strongest Bragg peak is over half a perfect crystal's. Glassy ones have 0.15 to 0.4 of it, and some lie between.", "The hybrid's gaps of these glasses can miss those of real films by about 2 eV either way. Silica's is 9.9 eV against a measured 8.9 (Afanas'ev and Stesmans, 2000)."], "quench_ps": 13.8, "partly_crystallised": false, "density_g_cm3": 4.149, "optical_permittivity_zz": 3.063, "gap_ev": {"r2scan": 4.859, "hse06": 6.135, "dielectric_dependent_pbe0": 7.612, "dielectric_dependent_pbe0_with_vibrations": 7.229}, "cations": {"La": {"anions_around": 7.312, "median_bond_angstrom": 2.551}, "Si": {"anions_around": 4.0, "median_bond_angstrom": 1.63}}, "largest_force_left_ev_angstrom": 0.026, "structure_from_learned_potential": {"lattice_angstrom": [[11.767, 0.0, 0.0], [0.0, 11.767, 0.0], [0.0, 0.0, 11.767]], "sites_fractional": [["O", 0.6044, 0.5621, 0.3808], ["La", 0.769, 0.8745, 0.505], ["La", 0.3928, 0.9162, 0.9529], ["La", 0.7854, 0.08, 0.7759], ["Si", 0.6844, 0.7859, 0.783], ["O", 0.3998, 0.7841, 0.5456], ["O", 0.8073, 0.2025, 0.6106], ["O", 0.3187, 0.3837, 0.6003], ["Si", 0.0173, 0.1067, 0.9329], ["O", 0.1836, 0.7438, 0.6924], ["O", 0.1078, 0.8635, 0.0464], ["Si", 0.3736, 0.4032, 0.7221], ["La", 0.2935, 0.6146, 0.6037], ["O", 0.5044, 0.7559, 0.3447], ["O", 0.5763, 0.918, 0.0857], ["O", 0.2442, 0.9591, 0.6201], ["O", 0.8589, 0.6238, 0.9747], ["O", 0.2662, 0.7498, 0.2005], ["O", 0.7149, 0.7587, 0.3189], ["La", 0.1472, 0.3242, 0.5143], ["Si", 0.274, 0.8854, 0.2295], ["Si", 0.9753, 0.3095, 0.7985], ["La", 0.9804, 0.9315, 0.1736], ["La", 0.1446, 0.9952, 0.4505], ["O", 0.792, 0.089, 0.1961], ["O", 0.1381, 0.5278, 0.5215], ["Si", 0.7836, 0.1424, 0.0663], ["O", 0.9752, 0.71, 0.264], ["O", 0.4673, 0.3979, 0.0882], ["La", 0.7954, 0.6571, 0.1704], ["O", 0.2498, 0.166, 0.3878], ["Si", 0.9071, 0.6705, 0.855], ["O", 0.8327, 0.0921, 0.4163], ["O", 0.2069, 0.5715, 0.0978], ["O", 0.5335, 0.2023, 0.5507], ["O", 0.3219, 0.6404, 0.4006], ["Si", 0.5345, 0.2447, 0.4195], ["O", 0.1805, 0.9137, 0.8383], ["Si", 0.5635, 0.5556, 0.805], ["O", 0.3753, 0.8514, 0.7629], ["Si", 0.6192, 0.6985, 0.4], ["O", 0.7231, 0.2595, 0.0535], ["Si", 0.8719, 0.1492, 0.297], ["Si", 0.3062, 0.6683, 0.0929], ["O", 0.9998, 0.1689, 0.8102], ["O", 0.6347, 0.345, 0.4234], ["O", 0.0121, 0.7582, 0.8754], ["O", 0.8457, 0.2819, 0.3029], ["Si", 0.697, 0.9051, 0.027], ["Si", 0.8934, 0.1206, 0.541], ["O", 0.9771, 0.9758, 0.9053], ["O", 0.4846, 0.4942, 0.7037], ["O", 0.334, 0.8829, 0.3596], ["O", 0.13, 0.1229, 0.0026], ["O", 0.3343, 0.232, 0.1775], ["Si", 0.4878, 0.1868, 0.8485], ["O", 0.9534, 0.4267, 0.1658], ["O", 0.9114, 0.7119, 0.4873], ["O", 0.9916, 0.4321, 0.393], ["O", 0.8369, 0.3114, 0.804], ["O", 0.0228, 0.1562, 0.5167], ["O", 0.1581, 0.9494, 0.2552], ["O", 0.6496, 0.7228, 0.5286], ["O", 0.4195, 0.3134, 0.3778], ["O", 0.3622, 0.9498, 0.1506], ["O", 0.8854, 0.0051, 0.6175], ["O", 0.2579, 0.3474, 0.0088], ["La", 0.1561, 0.5781, 0.3142], ["Si", 0.0748, 0.8723, 0.9167], ["Si", 0.5133, 0.5251, 0.0588], ["O", 0.4443, 0.205, 0.9807], ["O", 0.6219, 0.1976, 0.8123], ["O", 0.7367, 0.0365, 0.9867], ["O", 0.7997, 0.8497, 0.0979], ["O", 0.5579, 0.1526, 0.3227], ["O", 0.9554, 0.9019, 0.3784], ["La", 0.4712, 0.9672, 0.6188], ["Si", 0.9921, 0.7684, 0.3913], ["Si", 0.697, 0.4668, 0.4147], ["Si", 0.3845, 0.7613, 0.4131], ["O", 0.0192, 0.3644, 0.9205], ["O", 0.2849, 0.4832, 0.79], ["O", 0.6761, 0.4791, 0.8105], ["O", 0.9162, 0.1546, 0.0199], ["O", 0.7901, 0.4868, 0.3105], ["O", 0.5891, 0.6871, 0.7709], ["O", 0.3128, 0.7359, 0.9762], ["O", 0.0314, 0.3598, 0.6851], ["O", 0.4263, 0.2917, 0.78], ["O", 0.6729, 0.8346, 0.9116], ["La", 0.7931, 0.4213, 0.9674], ["La", 0.149, 0.5219, 0.912], ["La", 0.5391, 0.9713, 0.2797], ["Si", 0.3763, 0.2987, 0.0594], ["O", 0.4926, 0.5478, 0.9223], ["O", 0.2103, 0.365, 0.3028], ["O", 0.9666, 0.5667, 0.7886], ["O", 0.4313, 0.615, 0.1249], ["O", 0.5917, 0.9531, 0.4665], ["O", 0.1246, 0.7618, 0.4215], ["La", 0.1067, 0.2773, 0.1235], ["La", 0.9491, 0.5454, 0.5871], ["O", 0.0001, 0.1272, 0.2554], ["O", 0.6719, 0.899, 0.7047], ["La", 0.6616, 0.3326, 0.6536], ["Si", 0.3089, 0.2658, 0.3122], ["Si", 0.9037, 0.4062, 0.2924], ["Si", 0.2437, 0.8629, 0.7207], ["O", 0.4496, 0.0609, 0.8128], ["O", 0.6474, 0.5379, 0.084], ["O", 0.7617, 0.4752, 0.5355], ["O", 0.8123, 0.7314, 0.7716]]}, "structure_after_r2scan": {"lattice_angstrom": [[11.84, -0.302, -0.104], [-0.302, 11.66, 0.195], [-0.104, 0.195, 11.748]], "sites_fractional": [["O", 0.6164, 0.559, 0.3689], ["La", 0.7684, 0.8738, 0.505], ["La", 0.4084, 0.8901, 0.9423], ["La", 0.7696, 0.0743, 0.7804], ["Si", 0.6795, 0.8029, 0.7839], ["O", 0.405, 0.7848, 0.5345], ["O", 0.8074, 0.2047, 0.6178], ["O", 0.3217, 0.3785, 0.6097], ["Si", 0.9915, 0.1125, 0.9347], ["O", 0.1894, 0.7174, 0.7095], ["O", 0.115, 0.872, 0.0404], ["Si", 0.3718, 0.4011, 0.7348], ["La", 0.3091, 0.6082, 0.5993], ["O", 0.5071, 0.7456, 0.3361], ["O", 0.573, 0.8377, 0.0798], ["O", 0.2371, 0.9371, 0.6083], ["O", 0.847, 0.6394, 0.9712], ["O", 0.2648, 0.7408, 0.1857], ["O", 0.7155, 0.7706, 0.3198], ["La", 0.1494, 0.3254, 0.5185], ["Si", 0.2785, 0.8797, 0.2128], ["Si", 0.9759, 0.3305, 0.8022], ["La", 0.9921, 0.951, 0.1639], ["La", 0.1393, 0.9993, 0.4402], ["O", 0.8172, 0.0896, 0.2022], ["O", 0.148, 0.5268, 0.5235], ["Si", 0.7667, 0.1386, 0.0793], ["O", 0.9664, 0.7077, 0.2611], ["O", 0.4786, 0.3849, 0.1026], ["La", 0.7847, 0.6682, 0.1698], ["O", 0.2538, 0.1668, 0.4036], ["Si", 0.8968, 0.6853, 0.8507], ["O", 0.8362, 0.0902, 0.4279], ["O", 0.1965, 0.5483, 0.0958], ["O", 0.5352, 0.1873, 0.5491], ["O", 0.3191, 0.6391, 0.3958], ["Si", 0.5377, 0.2373, 0.4177], ["O", 0.1909, 0.9064, 0.8306], ["Si", 0.5627, 0.557, 0.8143], ["O", 0.3783, 0.8412, 0.7524], ["Si", 0.6213, 0.6955, 0.3958], ["O", 0.7407, 0.2683, 0.0725], ["Si", 0.8904, 0.1466, 0.3104], ["Si", 0.2992, 0.647, 0.0896], ["O", 0.9984, 0.1906, 0.8194], ["O", 0.6414, 0.339, 0.4251], ["O", 0.0138, 0.7638, 0.8707], ["O", 0.8646, 0.2791, 0.3112], ["Si", 0.6862, 0.9002, 0.0344], ["Si", 0.8921, 0.1224, 0.555], ["O", 0.9906, 0.9819, 0.8897], ["O", 0.4814, 0.5011, 0.7108], ["O", 0.3472, 0.8783, 0.3397], ["O", 0.0675, 0.1376, 0.0429], ["O", 0.3347, 0.2239, 0.1878], ["Si", 0.4907, 0.1826, 0.8575], ["O", 0.9589, 0.4378, 0.1646], ["O", 0.9016, 0.7151, 0.4843], ["O", 0.9961, 0.4456, 0.3913], ["O", 0.8384, 0.3327, 0.8027], ["O", 0.0231, 0.1581, 0.5344], ["O", 0.1687, 0.9424, 0.2484], ["O", 0.6447, 0.7137, 0.5269], ["O", 0.4279, 0.3117, 0.3798], ["O", 0.3667, 0.9444, 0.1285], ["O", 0.8756, 0.0045, 0.6327], ["O", 0.28, 0.3269, 0.0009], ["La", 0.1463, 0.5839, 0.3137], ["Si", 0.0816, 0.8806, 0.9103], ["Si", 0.5125, 0.5169, 0.0655], ["O", 0.4586, 0.1921, 0.9929], ["O", 0.6238, 0.2014, 0.8205], ["O", 0.6669, 0.0396, 0.0524], ["O", 0.8039, 0.8636, 0.0901], ["O", 0.5541, 0.1482, 0.3194], ["O", 0.9557, 0.9039, 0.3699], ["La", 0.4715, 0.9726, 0.602], ["Si", 0.9839, 0.7688, 0.3848], ["Si", 0.7049, 0.4639, 0.4087], ["Si", 0.3904, 0.7593, 0.4026], ["O", 0.0222, 0.3914, 0.9204], ["O", 0.2812, 0.4793, 0.7927], ["O", 0.6748, 0.4867, 0.8121], ["O", 0.8571, 0.1118, 0.9765], ["O", 0.7941, 0.4812, 0.303], ["O", 0.5871, 0.6971, 0.7986], ["O", 0.297, 0.7076, 0.9644], ["O", 0.0344, 0.3791, 0.6872], ["O", 0.4286, 0.2909, 0.793], ["O", 0.686, 0.8878, 0.895], ["La", 0.7991, 0.431, 0.9691], ["La", 0.148, 0.5744, 0.8772], ["La", 0.5491, 0.9661, 0.2655], ["Si", 0.389, 0.2817, 0.0675], ["O", 0.4901, 0.5345, 0.9279], ["O", 0.2181, 0.3652, 0.306], ["O", 0.9451, 0.582, 0.7819], ["O", 0.4231, 0.5996, 0.1234], ["O", 0.5909, 0.9475, 0.4524], ["O", 0.1147, 0.7566, 0.4206], ["La", 0.1275, 0.325, 0.1096], ["La", 0.9595, 0.551, 0.582], ["O", 0.0186, 0.1218, 0.2864], ["O", 0.6554, 0.9024, 0.6892], ["La", 0.6687, 0.3385, 0.6576], ["Si", 0.3118, 0.2654, 0.3186], ["Si", 0.9095, 0.4102, 0.2895], ["Si", 0.2452, 0.8486, 0.7169], ["O", 0.4515, 0.056, 0.8171], ["O", 0.6456, 0.5423, 0.0881], ["O", 0.7694, 0.4771, 0.5305], ["O", 0.8065, 0.7577, 0.7721]]}, "run_times": ["r²SCAN and HSE06 on the channel's crystal in our DFT code (8 atoms): 279 s on 16 vCPUs (AMD EPYC).", "melt, quench and vibrations of the glass with PET-MAD, 6 runs (112 atoms): 1,949 to 2,708 s each on 4 vCPUs (AMD EPYC).", "r²SCAN relaxation of the glass in our DFT code, 6 runs (112 atoms): 209 to 543 s each on 16 vCPUs (AMD EPYC).", "levels of the glass in our DFT code, once with HSE06 and twice with dielectric-dependent PBE0, 6 runs (112 atoms): 307 to 638 s each on 16 vCPUs (AMD EPYC).", "melt and quench of the insulator on the channel with PET-MAD, 10 runs (240 atoms): 573 to 1,141 s each on 16 vCPUs (AMD EPYC, Intel Xeon).", "r²SCAN relaxation of the stack in our DFT code, 10 runs (240 atoms): 208 to 1,021 s each on 16 vCPUs (AMD EPYC, Intel Xeon)."]}